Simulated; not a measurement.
{"formula": "Ag5Zn2Sn", "space_group": "Immm", "property": "relaxed structure and formation energy", "method": {"name": "r²SCAN", "program": "dft", "known_error": "On alloys and other crystals with few anions or none in our tests, it missed measured formation enthalpies by 0.05 eV per atom and volumes by 1.5% on average. Its competing phases and elements may have used any of our builds. Put on one zero, their energies agreed within 0.13 meV per atom in nine of ten, but about one magnetic run in fifty ended in another state."}, "notes": ["A learned potential took the relaxation's first steps, and DFT finished it. No distortion of lower symmetry was looked for, except any that an order of spins or orbitals brings, so the crystal may be unstable against one.", "The values with spin–orbit coupling rest on a further run, with no atom moved. All the others leave it out.", "The hull is built from a list of measured and predicted phases of these elements, in the same method. Most of those were relaxed by a learned potential and then loosely by DFT, which in a few left the potential's cell as it was.", "In our tests the cohesive energies of 22 transition metals missed by 0.4 eV per atom on average, and a compound carries its elements' errors in proportion.", "The states at the Fermi level are averaged over about 0.1 eV.", "A label such as Ag1 counts that element's sites, in the structure's order.", "The formation energy is relative to fcc Ag, hcp Zn and grey Sn.", "Our list of phases has no other structure of this formula, so none was compared.", "r²SCAN puts grey tin, the reference for Sn, about 0.1 eV per atom too far below white tin, the metal (against the real difference in Mehl et al., arXiv:2010.07168). So a metal's formation energy can be about 0.1 eV too high for each Sn atom, as our fit to measured intermetallics also finds, with a wide scatter. That changes its energy above the hull only where elemental Sn is a competing phase."], "structure": {"cell": {"a": 2.987, "b": 8.761, "c": 10.819}, "sites": [["Ag", "2a", 0, 0, 0], ["Ag", "8l", 0, 0.2701, 0.3645], ["Zn", "4i", 0, 0, 0.2443], ["Sn", "2d", 0.5, 0, 0.5]], "relaxed_in": "r²SCAN", "before_relaxation": {"source": "a calculated one from the Alexandria database", "space_group": "Immm", "cell": {"a": 3.087, "b": 8.736, "c": 10.905}, "sites": [["Ag", "2a", 0, 0, 0], ["Ag", "8l", 0, 0.2713, 0.3648], ["Zn", "4i", 0, 0, 0.2467], ["Sn", "2d", 0.5, 0, 0.5]]}}, "values": {"formation_energy_eV_per_atom": 0.044, "energy_above_hull_meV_per_atom": 72, "cohesive_energy_eV_per_atom": 2.52, "band_gap_eV": 0.0, "states_at_fermi_level_per_eV_per_atom": 0.28, "unenhanced_sommerfeld_coefficient_mJ_per_K2_per_mol_of_atoms": 0.66, "density_g_per_cm3": 9.25, "volume_Å3_per_atom": 17.7, "magnetic_order": "none", "formation_energy_with_spin_orbit_eV_per_atom": 0.045, "band_gap_with_spin_orbit_eV": 0.0, "states_at_fermi_level_with_spin_orbit_per_eV_per_atom": 0.28, "dimensions_of_bonding": 3, "is_polar": false, "nearest_neighbours_Å": {"Ag–Zn": 2.64, "Sn–Sn": 2.99}, "neighbours": {"Ag1": "2 Zn at 2.64 Å and 10 Ag (8 at 2.90 and 2 at 2.99 Å) [cuboctahedron]", "Ag2": "3 Zn (1 at 2.70 and 2 at 2.77 Å), 7 Ag at 2.90 to 2.99 Å and 2 Sn at 3.16 Å [anticuboctahedron]", "Zn": "7 Ag (1 at 2.64, 2 at 2.70 and 4 at 2.77 Å), 2 Zn at 2.99 Å and 2 Sn at 3.14 Å", "Sn": "2 Sn at 2.99 Å, 4 Zn at 3.14 Å and 8 Ag at 3.16 Å"}, "lowest_mixture_of_other_formulas": [{"formula": "Ag2Zn", "space_group": "P-62m", "share_of_atoms": 0.75, "formation_energy_eV_per_atom": -0.038, "structure_is_from": "Alexandria"}, {"formula": "Ag", "share_of_atoms": 0.125}, {"formula": "Sn", "share_of_atoms": 0.125}], "energy_above_that_mixture_meV_per_atom": 72}, "notes_on_the_results": {"notes": ["No lower state came from starting with parallel spins."]}, "run_times": {"relaxation_and_ground_state": ["The learned potential PET-MAD, first guess at the structure, which DFT may not use (8 atoms): 13 s on 4 vCPUs (AMD EPYC).", "r²SCAN single point, 5 runs (8 atoms): from 8 s (216 k-points, light settings) to 19 s (648 k-points) on 4 vCPUs (AMD EPYC), summing to 63 s.", "r²SCAN relaxation, 2 runs (8 atoms, 4 steps): 8 s (324 k-points) and 13 s (648 k-points) on 16 vCPUs (AMD EPYC).", "r²SCAN single point with band energies (8 atoms, 375 k-points, bands at 259 k-points): 9 s on 16 vCPUs (AMD EPYC).", "r²SCAN single point with density of states (8 atoms, 144 k-points, 1,152-point k-mesh for the density of states): 22 s on 4 vCPUs (AMD EPYC).", "r²SCAN+SOC single point with density of states (8 atoms, 144 k-points, 1,152-point k-mesh for the density of states): 24 s on 16 vCPUs (AMD EPYC).", "Together these used 21 vCPU-minutes."]}}